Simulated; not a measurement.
{"material": "amorphous SiO₂/largely crystalline HfO₂ with an oxide layer of 50% Lu and 50% Sc", "family": "dipole layers between amorphous silica and largely crystalline hafnia", "design": {"dopant": "Sc", "codopant": "Lu", "share": 50}, "added_cations_1e14_per_cm2": {"Lu": 3.63, "Sc": 3.63}, "method": "Learned potentials made this structure. NEP89 quenched the two films, and PET-MAD relaxed them, and then, with every mass set to 25 u, melted the middle of the stack at 5000 K, held it at 3200 K for 4.5 ps, cooled it to 1400 K in 9 ps and then to 100 K, and relaxed it. r²SCAN at 500 eV (PAW, Γ point, dipole correction) then relaxed it for up to 12 steps, towards 0.12 eV/Å. Atoms tagged 0 stayed where the potentials put them, and those tagged 2 moved as one body. The undoped stacks' and crystalline oxides' values were calculated beforehand in the DFT code, with the same PAW files. A threshold shift is the vacuum step of a blank, which is the same stack with a layer of HfO₂, less this stack's.", "check_against_measurements": "This method missed its check: for six elements, differences between mean shifts were 0.32 V off, where 0.25 was allowed and predicting no change gives 0.44. That supports a large change's direction, and not its size. The other quantities are unchecked. No measured shift was compared for Lu. Measured with Sc alone, in other stacks: −0.05 V for a whole film of its oxide, with fixed charge taken out (Adachi et al., ECS Transactions 11(4), 157, 2007).", "limits": "There is no silicon channel, gate metal or fixed charge, and the layer was put at the interface by hand. The potentials have no explicit long-range electrostatics. PET-MAD's energies favour large dipoles more than r²SCAN's do, so it probably exaggerates differences between layers. The slab's free faces can set its gap. The melt's height is fixed by an assumed volume for each oxide, which the added thickness mostly repeats.", "note": "This is one small glass. Its step scatters from glass to glass by 0.6 to 1.2 V, depending on the layer, so only the mean of many is a prediction. A state's shares are as the DFT code divides it among the atoms, and another division would give other shares.", "zero_of_the_shifts": "The blank only adds HfO₂ to HfO₂, which should shift nothing, yet its vacuum step lies 0.26 ± 0.05 V from that of the stack with no layer, for an unknown cause. So the zero of these shifts is unsure by about that much, and those from the blank were mostly more negative than the measured ones. This layer's mean shift is negative from the blank and positive from the stack with no layer, so the calculation doesn't show which way it moves a threshold.", "threshold_shift_of_all_cells_V": {"mean": -0.151, "standard_error": 0.079, "cells": 128, "mean_from_the_stack_with_no_layer": 0.113}, "r2SCAN": {"vacuum_step_hafnia_less_silica_eV": -0.889, "slab_gap_eV": 4.078, "highest_filled_state_shares": {"O": 0.94, "Si": 0.0, "Hf": 0.03, "Lu": 0.03, "Sc": 0.0}, "lowest_empty_state_shares": {"O": 0.34, "Si": 0.0, "Hf": 0.37, "Lu": 0.01, "Sc": 0.28}, "threshold_shift_V": -0.66, "largest_force_left_eV_per_angstrom": 0.897, "dopants": {"Lu": {"effective_coordination_number": 5.29, "oxygen_bond_angstrom": 2.196, "share_of_its_oxygens_on_Si": 0.59, "share_of_its_oxygens_on_Hf": 0.47}, "Sc": {"effective_coordination_number": 4.68, "oxygen_bond_angstrom": 2.089, "share_of_its_oxygens_on_Si": 0.28, "share_of_its_oxygens_on_Hf": 0.83}}, "Si_O_Si_bridges": 40, "oxygens_on_one_Si": 16, "O_O_bonds": 0}, "structure_from_the_learned_potentials": {"cell_angstrom": [10.5, 10.5, 29.0], "elements": "O O Si O O O O O O O Si O O O Si Si O O Si Si O O Si Si O O Si O Si Si O Si Si Si Si Si O Si Si O Si O Si O O O O O Si O O O O O O Si O O O O O O O Si O O Si O O O O O Hf O O Hf O O O O O Hf Hf Hf O Hf O O O O Hf O O O Hf O O Hf Hf O O O O O O O Hf O O O Hf Hf Hf O O O O O O O O Hf O O O Hf Hf Hf O Hf O Hf O O Hf O O O O Hf Hf Hf O O Lu O Lu Sc O O O Sc O O O Lu Sc O O O O Sc Lu O", "tags": "01011101001011010000100101111100011100000000010100001111011111011111100021121221221111222221221111221121121221112112212122112112122221121122122111111111111111111111", "positions_angstrom": [[8.918, 8.432, 8.405], [9.755, 8.824, 10.992], [9.775, 1.052, 7.171], [7.966, 10.258, 9.867], [7.292, 7.819, 10.452], [6.059, 0.411, 11.467], [4.837, 8.443, 8.003], [9.254, 7.809, 13.294], [6.283, 1.078, 8.619], [0.777, 1.049, 6.584], [6.778, 10.391, 12.868], [5.702, 6.305, 5.574], [2.461, 3.548, 12.752], [4.725, 6.354, 10.033], [7.134, 6.383, 6.447], [2.892, 4.912, 13.554], [3.78, 4.45, 5.319], [2.109, 9.531, 5.459], [1.842, 8.138, 6.3], [5.511, 2.351, 7.973], [1.769, 5.271, 14.665], [2.535, 3.349, 7.273], [4.111, 5.93, 5.97], [8.647, 3.388, 10.491], [6.579, 3.515, 7.75], [0.244, 9.89, 13.554], [0.381, 1.467, 9.99], [4.645, 3.86, 11.438], [9.583, 9.188, 12.595], [8.504, 8.748, 9.936], [4.159, 5.885, 7.594], [8.142, 3.76, 7.472], [2.794, 3.078, 8.842], [7.722, 4.691, 13.248], [3.788, 5.116, 10.797], [7.205, 6.169, 17.187], [8.94, 2.442, 6.872], [2.239, 0.499, 6.157], [9.228, 8.556, 6.814], [8.087, 7.658, 6.045], [5.133, 6.892, 8.437], [8.111, 5.044, 6.447], [3.501, 2.99, 6.009], [4.367, 2.756, 9.042], [4.866, 2.257, 6.499], [10.05, 2.595, 10.798], [2.849, 6.98, 5.651], [3.35, 1.525, 11.199], [3.508, 9.333, 8.332], [3.264, 0.193, 7.438], [6.653, 6.576, 7.989], [2.259, 8.384, 7.869], [3.048, 9.658, 12.374], [3.31, 5.898, 12.202], [6.762, 6.012, 13.026], [2.715, 0.031, 11.096], [0.204, 7.961, 6.357], [2.709, 4.488, 9.768], [7.45, 2.324, 10.499], [4.369, 2.037, 13.533], [1.108, 0.3, 10.858], [8.65, 6.463, 16.546], [8.663, 4.085, 8.983], [6.895, 0.873, 10.126], [3.444, 9.74, 9.866], [8.323, 4.328, 11.763], [3.751, 2.688, 12.212], [1.64, 2.125, 9.262], [8.266, 9.218, 15.534], [9.102, 10.183, 6.562], [2.8, 1.732, 5.226], [9.939, 0.973, 8.791], [10.337, 8.016, 23.347], [6.645, 9.722, 18.073], [0.294, 1.108, 18.26], [6.836, 2.768, 23.35], [4.978, 5.267, 20.133], [1.589, 4.061, 23.721], [3.336, 1.293, 21.96], [8.634, 1.272, 16.445], [10.335, 9.268, 21.764], [3.336, 2.767, 23.347], [1.843, 8.08, 17.084], [10.371, 9.645, 19.43], [3.518, 2.945, 16.222], [9.498, 2.489, 17.789], [8.587, 1.622, 23.774], [3.336, 6.544, 21.962], [6.838, 6.543, 21.961], [8.585, 9.311, 23.722], [8.587, 5.431, 22.249], [9.334, 7.88, 19.483], [10.337, 6.546, 21.958], [1.585, 1.62, 23.772], [6.83, 0.002, 15.968], [6.503, 0.853, 14.174], [6.792, 7.083, 18.491], [2.06, 1.789, 17.007], [3.337, 8.017, 23.349], [5.086, 1.621, 23.773], [3.178, 4.49, 18.381], [0.162, 9.133, 17.428], [10.336, 1.294, 21.961], [8.486, 5.348, 20.158], [5.109, 0.196, 20.106], [5.087, 6.871, 23.774], [3.341, 9.747, 19.581], [6.836, 9.266, 21.765], [10.336, 4.018, 21.767], [7.921, 2.535, 19.132], [6.453, 1.147, 18.868], [5.292, 2.828, 15.035], [6.838, 8.016, 23.348], [1.599, 5.484, 20.161], [4.577, 8.066, 19.504], [5.082, 4.062, 23.722], [8.583, 4.063, 23.724], [5.448, 2.769, 19.596], [6.837, 1.294, 21.962], [3.383, 9.48, 17.599], [8.589, 6.87, 23.774], [5.086, 0.181, 22.249], [0.612, 3.054, 16.45], [1.552, 10.437, 20.217], [3.336, 4.017, 21.764], [3.579, 3.234, 19.792], [6.875, 4.343, 19.582], [1.585, 0.181, 22.246], [2.992, 1.614, 18.839], [5.086, 5.431, 22.249], [5.086, 9.311, 23.722], [8.585, 0.182, 22.248], [6.836, 4.016, 21.766], [6.826, 4.651, 17.596], [3.287, 6.419, 19.419], [1.584, 9.312, 23.72], [5.948, 1.659, 16.91], [1.93, 8.028, 19.287], [3.336, 9.266, 21.764], [10.336, 2.767, 23.35], [5.184, 8.205, 17.387], [1.586, 5.432, 22.249], [1.585, 6.871, 23.774], [8.395, 10.349, 12.666], [5.877, 7.377, 11.803], [9.718, 4.467, 17.996], [7.774, 7.318, 14.591], [7.445, 8.543, 19.76], [6.812, 3.611, 14.063], [1.708, 0.429, 15.655], [8.509, 10.386, 19.958], [3.012, 5.007, 16.376], [8.876, 5.168, 14.268], [5.291, 9.327, 15.788], [6.304, 8.864, 13.176], [10.046, 10.306, 15.725], [10.27, 5.952, 19.24], [1.123, 6.188, 17.24], [6.14, 6.798, 16.12], [3.652, 6.784, 17.367], [2.068, 8.101, 15.161], [2.177, 9.68, 14.114], [10.301, 5.117, 15.889], [4.207, 4.712, 14.544]]}, "structure_after_r2SCAN": {"cell_angstrom": [10.5, 10.5, 29.0], "elements": "O O Si O O O O O O O Si O O O Si Si O O Si Si O O Si Si O O Si O Si Si O Si Si Si Si Si O Si Si O Si O Si O O O O O Si O O O O O O Si O O O O O O O Si O O Si O O O O O Hf O O Hf O O O O O Hf Hf Hf O Hf O O O O Hf O O O Hf O O Hf Hf O O O O O O O Hf O O O Hf Hf Hf O O O O O O O O Hf O O O Hf Hf Hf O Hf O Hf O O Hf O O O O Hf Hf Hf O O Lu O Lu Sc O O O Sc O O O Lu Sc O O O O Sc Lu O", "tags": "01011101001011010000100101111100011100000000010100001111011111011111100021121221221111222221221111221121121221112112212122112112122221121122122111111111111111111111", "positions_angstrom": [[8.918, 8.432, 8.405], [9.641, 8.635, 11.029], [9.775, 1.052, 7.171], [8.082, 10.302, 9.861], [7.062, 7.975, 10.354], [6.068, 0.343, 11.337], [4.837, 8.443, 8.003], [9.396, 8.238, 13.644], [6.283, 1.078, 8.619], [0.777, 1.049, 6.584], [6.879, 10.502, 12.732], [5.702, 6.305, 5.574], [2.369, 3.646, 12.742], [4.681, 6.368, 9.998], [7.134, 6.383, 6.447], [2.672, 5.09, 13.45], [3.78, 4.45, 5.319], [2.109, 9.531, 5.459], [1.842, 8.138, 6.3], [5.511, 2.351, 7.973], [1.436, 5.448, 14.433], [2.535, 3.349, 7.273], [4.111, 5.93, 5.97], [8.624, 3.395, 10.479], [6.579, 3.515, 7.75], [0.469, 10.077, 13.227], [0.383, 1.467, 9.993], [4.576, 3.896, 11.479], [9.717, 9.306, 12.519], [8.418, 8.734, 9.918], [4.159, 5.885, 7.594], [8.142, 3.76, 7.472], [2.794, 3.078, 8.842], [7.446, 4.923, 13.022], [3.743, 5.135, 10.778], [6.722, 6.309, 16.808], [8.94, 2.442, 6.872], [2.239, 0.499, 6.157], [9.228, 8.556, 6.814], [8.087, 7.658, 6.045], [5.133, 6.892, 8.437], [8.111, 5.044, 6.447], [3.501, 2.99, 6.009], [4.367, 2.756, 9.042], [4.866, 2.257, 6.499], [10.028, 2.59, 10.807], [2.849, 6.98, 5.651], [3.317, 1.523, 11.397], [3.508, 9.333, 8.332], [3.264, 0.193, 7.438], [6.653, 6.576, 7.989], [2.259, 8.384, 7.869], [3.128, 9.513, 12.303], [3.161, 5.986, 12.081], [6.506, 6.244, 12.716], [2.742, 0.02, 11.118], [0.204, 7.961, 6.357], [2.691, 4.498, 9.729], [7.451, 2.31, 10.5], [4.292, 2.263, 13.728], [1.14, 0.243, 10.764], [8.21, 6.536, 16.271], [8.663, 4.085, 8.983], [6.948, 0.866, 10.07], [3.521, 9.785, 9.86], [8.166, 4.406, 11.641], [3.698, 2.77, 12.345], [1.65, 2.138, 9.298], [7.864, 9.36, 15.499], [9.102, 10.183, 6.562], [2.8, 1.732, 5.226], [9.939, 0.973, 8.791], [9.931, 8.212, 23.009], [6.226, 9.829, 17.792], [-0.031, 1.418, 18.073], [6.43, 2.964, 23.011], [4.612, 5.432, 19.813], [1.183, 4.258, 23.383], [2.93, 1.489, 21.622], [8.421, 1.419, 16.044], [9.929, 9.464, 21.425], [2.931, 2.963, 23.009], [1.464, 8.26, 16.862], [9.948, 9.91, 19.103], [3.248, 3.147, 16.153], [9.136, 2.678, 17.431], [8.181, 1.819, 23.435], [2.93, 6.74, 21.623], [6.432, 6.739, 21.623], [8.179, 9.508, 23.383], [8.181, 5.627, 21.91], [8.914, 8.129, 19.122], [9.932, 6.742, 21.619], [1.18, 1.817, 23.433], [6.484, 0.222, 15.708], [6.53, 1.027, 13.908], [6.364, 7.063, 18.211], [1.718, 1.986, 16.816], [2.931, 8.213, 23.01], [4.68, 1.817, 23.435], [2.702, 4.628, 18.238], [-0.156, 9.42, 17.138], [9.93, 1.49, 21.623], [8.085, 5.563, 19.834], [4.746, 0.374, 19.822], [4.681, 7.067, 23.435], [2.955, 9.969, 19.27], [6.43, 9.463, 21.427], [9.93, 4.214, 21.429], [7.602, 2.778, 18.81], [6.221, 1.26, 18.718], [5.126, 3.291, 15.187], [6.432, 8.212, 23.01], [1.125, 5.801, 19.846], [4.234, 8.275, 19.169], [4.676, 4.258, 23.384], [8.177, 4.259, 23.385], [5.167, 2.936, 19.303], [6.431, 1.49, 21.623], [3.008, 9.661, 17.295], [8.183, 7.067, 23.435], [4.68, 0.377, 21.91], [0.354, 3.32, 16.216], [1.143, 10.602, 19.899], [2.93, 4.213, 21.425], [3.291, 3.321, 19.53], [6.507, 4.557, 19.194], [1.179, 0.378, 21.908], [2.71, 1.68, 18.616], [4.68, 5.628, 21.911], [4.68, 9.507, 23.383], [8.179, 0.378, 21.91], [6.43, 4.212, 21.427], [6.244, 4.756, 17.074], [2.908, 6.599, 19.172], [1.179, 9.508, 23.381], [5.755, 1.861, 16.754], [1.588, 8.244, 18.991], [2.931, 9.462, 21.426], [9.931, 2.963, 23.011], [4.748, 8.431, 17.039], [1.18, 5.628, 21.911], [1.179, 7.067, 23.435], [8.506, 10.465, 12.579], [5.523, 7.751, 11.687], [9.261, 4.672, 17.657], [7.62, 7.499, 14.365], [6.99, 8.637, 19.418], [6.573, 3.935, 13.966], [1.41, 0.654, 15.466], [8.02, 10.621, 19.599], [2.552, 5.149, 16.235], [8.649, 5.491, 13.921], [4.812, 9.668, 15.458], [6.364, 9.013, 13.093], [9.754, 10.345, 15.237], [9.834, 6.164, 18.89], [0.708, 6.378, 16.975], [5.766, 7.107, 15.762], [3.267, 6.924, 17.133], [1.924, 8.302, 14.976], [2.381, 9.905, 14.142], [9.948, 5.277, 15.607], [3.896, 5.01, 14.543]]}, "run_times": ["melt and quench of 2 cells with the learned potential PET-MAD, 64 runs (164 atoms): 2,068 to 5,318 s each on 4 vCPUs (AMD EPYC, Intel Xeon).", "r²SCAN relaxation, 128 runs (164 atoms): 130 to 958 s each on 16 vCPUs (AMD EPYC, Intel Xeon).", "HSE06 single point, 4 runs (164 atoms): 495 to 709 s each on 16 vCPUs (AMD EPYC)."]}